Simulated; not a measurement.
{"formula": "Ba2AgCo3F12", "space_group": "C2/m", "property": "lattice thermal conductivity", "of": {"temperature_K": 600}, "method": {"name": "the phonons' Boltzmann equation by relaxation times, with three-phonon and isotope scattering but none by spins, and wave-like tunnelling between branches, on forces from r²SCAN+U", "program": "The DFT code and phono3py 4.13, with our own scripts for the force constants", "known_error": "In our tests near 300 K, some in PBEsol, crystals that were too anharmonic for this method or had imaginary modes came out at 0.3 to 4 times the measured value."}, "notes": ["The crystal is taken as perfectly ordered, and any mixing of its elements on one kind of site, as in a solid solution, would usually lower the conductivity, and greatly if their masses differ widely.", "The forces are those of the ferrimagnetic state that was calculated, at 0 K. Heat that the spins carry is left out, and so is their scattering of phonons. That scattering would lower the lattice's part, above all where the spins are disordered. In our test at 300 K, MnF₂, MnO and MnTe, and NiO and Fe₂O₃ with a U, came out at 0.7 to 1.4 times their measured conductivities, but Cr₂O₃ at 3.4 times.", "An element's sites are numbered in the order in which the structure lists them.", "Wavevectors q are in the reciprocal axes of the conventional cell.", "The remaining notes are on the crystal's structure and ground state.", "In our tests on five chlorides and bromides, the gap in r²SCAN with a U was up to 1.5 eV too narrow. We have tested no fluoride, whose gap may be several eV too narrow.", "r²SCAN+U can choose the wrong magnetic order, or give one to a crystal that really has none.", "With a U, an order of the d orbitals can distort a crystal far more than it really does."], "caution": "Some of these results are doubtful; see the notes after them.", "structure": {"cell": {"a": 12.172, "b": 7.33, "c": 6.726, "beta": 122.23}, "sites": [["Ag", "2a", 0, 0, 0], ["Ba", "4i", 0.3675, 0, 0.1563], ["Co", "2c", 0, 0, 0.5], ["Co", "4f", 0.25, 0.25, 0.5], ["F", "4i", 0.1578, 0, 0.7674], ["F", "4i", 0.3325, 0, 0.5492], ["F", "8j", 0.0534, 0.1959, 0.3715], ["F", "8j", 0.1883, 0.2183, 0.1546]], "relaxed_in": "r²SCAN+U (U = 2.3 eV on Co)", "starting_structure": "a calculated one from the Alexandria database"}, "values": {"conductivity_W_per_m_K": null}, "ground_state": {"method": "r²SCAN+U", "program": "dft", "energy_above_hull_meV_per_atom": 51, "magnetic_order": "ferrimagnetic", "kind_of_order_is_decided_in_this_method": false}, "notes_on_the_results": {"notes": ["Those differ slightly, which adds to the error of any difference between the runs, and can by itself fail a check.", "The conductivity isn't settled, since the fitted force constants give imaginary phonons, among them one of 8i cm⁻¹ at q = (1, 1/6, −1/2) (in the Brillouin zone of C2/m), with 61% of its kinetic energy on F (31% on F1 and 17% on F3), 21% on Ba and 14% on Co (13% on Co2), which may be the fit's error or a real instability.", "With the imaginary modes simply left out, phono3py gives 0.83 W/(m K) at 600 K, as a mean over directions, with principal values from 0.65 to 1.0. That is by relaxation times and tunnelling, and without four-phonon scattering. It may be far off, and counts as no value. In our test in DFT, five real crystals with modes of up to 110i cm⁻¹ came out at 0.3 to 1.9 times their measured conductivities.", "Its harmonic spectrum, by frozen waves, leaves it unsettled whether any mode is imaginary. The lowest came out at 11i cm⁻¹ at q = (1, 0, 1/2).", "The remaining notes are on the crystal's structure and ground state.", "The crystal's relaxation moved far from the starting structure.", "The crystal's relaxation began in space group R-3m with 18 atoms in the primitive cell, and didn't keep that symmetry.", "The magnetic order is undecided, since the lowest states are too close to rank with confidence."]}, "run_times": {"this_property": ["Drawing of randomly displaced supercells: 3 s on 4 vCPUs (Intel Xeon).", "r²SCAN+U single point, 81 runs (spin-polarised): from 24 s (54 atoms, 12 k-points) to 3.9 min (72 atoms, 12 k-points) on 16 vCPUs, summing to 2.4 h.", "r²SCAN+U single point (90 atoms, 12 k-points, spin-polarised): 9.7 min on 16 vCPUs (AMD EPYC).", "PBEsol+U single point, 4 runs (18 atoms, spin-polarised): from 11 s (24 k-points, light settings) to 44 s (48 k-points) on 4 vCPUs (Intel Xeon), summing to 89 s.", "PBEsol+U single point, 2 runs (18 atoms, spin-polarised): 16 s (192 k-points) and 31 s (162 k-points) on 16 vCPUs (Intel Xeon).", "PBEsol+U search for the lowest filling of the orbitals, 2 runs (18 atoms, 12 k-points, spin-polarised, light settings): 18 s to 2.9 min each on 4 vCPUs (Intel Xeon).", "PBEsol+U relaxation (18 atoms, 72 k-points, spin-polarised, 6 steps): 24 s on 16 vCPUs (Intel Xeon).", "PBEsol+U single point with band energies, 2 runs (18 atoms, 162 k-points, spin-polarised): 22 s (bands at 5 k-points) and 41 s (bands at 141 k-points) on 16 vCPUs (Intel Xeon).", "PBEsol+U DFPT permittivity and Born charges with their ground state (18 atoms, 162 k-points, further k-points of its own for the field's response, spin-polarised): 11 min on 16 vCPUs (Intel Xeon).", "phono3py, harmonic phonons, after a fit of force constants to given forces (18 atoms, 490 q-points): 82 s on 16 vCPUs (Intel Xeon).", "phono3py, phonon Boltzmann transport by relaxation times with three-phonon scattering, after a fit of force constants to given forces (18 atoms, 490 q-points): 4.3 min on 16 vCPUs (Intel Xeon).", "Together these used 46 vCPU-hours."]}}